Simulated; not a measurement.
{"formula": "NaBaYBr6", "space_group": "P-31c", "property": "spin–orbit splittings at the band edges", "method": {"name": "r²SCAN with spin–orbit coupling", "program": "dft", "known_error": "In our tests on 11 semiconductors with no atom heavier than tellurium, r²SCAN's split-off energies were typically 5% under the measured ones (in Carrier and Wei, arXiv:cond-mat/0403409), while its gaps are usually too narrow, and its spin splittings have had only one test against measurement (Sakano et al., arXiv:1205.3005)."}, "notes": ["The bands, and so the gap, were made self-consistent with spin–orbit coupling, with no atom moved.", "The crystal has an inversion, which with time reversal keeps every level twofold, so no band's spins are split.", "The remaining notes are on the crystal's structure and ground state.", "The gap of a halide in r²SCAN+rVV10 is typically 25 to 35% too narrow, by our tests."], "structure": {"cell": {"a": 7.355, "c": 13.586}, "sites": [["Na", "2c", "1/3", "2/3", 0.25], ["Ba", "2b", 0, 0, 0], ["Y", "2d", "2/3", "1/3", 0.25], ["Br", "12i", 0.0121, 0.369, 0.6311]], "relaxed_in": "r²SCAN+rVV10", "starting_structure": "a calculated one from the Alexandria database"}, "values": {"r²SCAN_gap_without_the_coupling_eV": 4.85, "r²SCAN_gap_with_the_coupling_eV": 4.75, "valence_top_at": "Γ", "conduction_bottom_at": "M", "valence_spin_splitting_meV": 0, "valence_spin_splitting_coefficient_α_eV_Å": 0, "conduction_spin_splitting_meV": 0, "conduction_spin_splitting_coefficient_α_eV_Å": 0}, "ground_state": {"method": "r²SCAN+rVV10", "program": "dft", "energy_above_hull_meV_per_atom": 39, "magnetic_order": "none"}, "notes_on_the_results": {"notes": ["Without the coupling, neither edge is a threefold level that lies clear of the other bands, so no split-off energy is given."]}, "run_times": {"this_property": ["r²SCAN single point, 2 runs (18 atoms): 14 s (18 k-points) and 21 s (75 k-points) on 4 vCPUs (Intel Xeon).", "r²SCAN single point with band energies, 2 runs (18 atoms, 18 k-points): 10 s (bands at 19 k-points) and 12 s (bands at 30 k-points) on 16 vCPUs (Intel Xeon).", "r²SCAN+SOC single point with band energies (18 atoms, 18 k-points, with a search for the band edges over many further k-points): 30 s on 16 vCPUs (Intel Xeon).", "Together these used 16 vCPU-minutes."]}}